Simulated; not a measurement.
{"formula": "La2Cu4Ga3Sn", "space_group": "P-4m2", "property": "orbital make-up of the electronic states", "method": {"name": "r²SCAN, with Löwdin's projections of the states", "program": "our DFT code", "known_error": "In our tests on 61 crystals, our DFT code and VASP agreed within 0.05 eV on a centre and 1 point on a share nine times in ten, but another choice of orbitals often changes a share by 10 to 60% of itself, and typically moves a centre by 0.1 eV, or by 0.3 for an early metal's d and 0.7 for a metal's p."}, "notes": ["Our DFT code projects the states on free atoms' orbitals, made orthogonal by Löwdin's method, and our own script averages over energy, so counts and shares are approximate.", "A shell's centre is the mean energy of the middle 80% of its filled states, over all its element's atoms, and its marks are the means around their 10% and 90% points. Its count includes its share of the bonds, so a formally empty shell has one too.", "Energies are from the Fermi level, and states are counted down to −12 eV, or −17 for La 5d, Ga 4s, Ga 4p, Sn 5s and Sn 5p. A shell may have gaps between its marks, so its centre is a mean and needn't be a level. Weight in a distant band can pull a mark far out, and the centre too.", "Densities of states are of both spins, and are converged to about 5%, except beside narrow peaks and in dips. Those at the Fermi level are averaged over about 0.1 eV, so beside a steep edge they take in its tail.", "The rest of the states lies in shells that aren't named, such as most elements' outer s, or in no orbital, as between the atoms. Most metals' empty p shells aren't projected on, so their neighbours' counts and shares take in part of that weight.", "The d shell of La is wide enough to take in part of the neighbours' states, so its weight in the filled states and at the Fermi level can be too high.", "The f shell of La is empty in the free atom, so its count is mixed in from other states, and its weight in the filled states and at the Fermi level depends much on the projection.", "These states are calculated without spin–orbit coupling, which would split Sn 5p."], "structure": {"cell": {"a": 4.306, "c": 10.277}, "sites": [["La", "2g", 0, 0.5, 0.2364], ["Cu", "1a", 0, 0, 0], ["Cu", "1b", 0.5, 0.5, 0], ["Cu", "2g", 0, 0.5, 0.6424], ["Ga", "1c", 0.5, 0.5, 0.5], ["Ga", "2g", 0, 0.5, 0.8808], ["Sn", "1d", 0, 0, 0.5]], "relaxed_in": "r²SCAN", "starting_structure": "a calculated one from the Alexandria database"}, "values": {"filled_shells": {"La 5d": {"electrons_per_atom": 2.2, "centre_eV": -2.28, "lower_mark_eV": -6.7, "upper_mark_eV": -0.2}, "La 4f": {"electrons_per_atom": 0.2, "centre_eV": -1.74, "lower_mark_eV": -4.6, "upper_mark_eV": -0.2}, "Cu 3d": {"electrons_per_atom": 9.7, "centre_eV": -3.23, "lower_mark_eV": -3.9, "upper_mark_eV": -2.5}, "Ga 4s": {"electrons_per_atom": 1.3, "centre_eV": -6.28, "lower_mark_eV": -8.4, "upper_mark_eV": -1.9}, "Ga 4p": {"electrons_per_atom": 2.5, "centre_eV": -2.37, "lower_mark_eV": -5.9, "upper_mark_eV": -0.3}, "Sn 5s": {"electrons_per_atom": 1.3, "centre_eV": -7.64, "lower_mark_eV": -9.8, "upper_mark_eV": -2.6}, "Sn 5p": {"electrons_per_atom": 2.9, "centre_eV": -3.11, "lower_mark_eV": -6.8, "upper_mark_eV": -0.7}}, "states_at_the_fermi_level_per_eV_per_atom": 0.49, "mean_states_per_eV_per_atom_in_ranges_from_the_fermi_level": {"−1.5 to 0 eV": 0.54, "−0.3 to 0 eV": 0.58, "0 to 0.3 eV": 0.46, "0 to 1.5 eV": 0.33}, "shares_at_the_fermi_level_percent": {"La 5d": 37, "Ga 4p": 33, "Cu 3d": 11, "Sn 5p": 6, "La 4f": 4, "Ga 4s": 2, "Sn 5s": 1, "the rest": 7}, "states_at_the_fermi_level_per_eV_per_atom_of_its_element": {"La 5d": 0.9, "La 4f": 0.086, "Cu 3d": 0.13, "Ga 4s": 0.04, "Ga 4p": 0.53, "Sn 5s": 0.033, "Sn 5p": 0.27}}, "ground_state": {"method": "r²SCAN", "program": "our DFT code", "energy_above_hull_meV_per_atom": 33, "magnetic_order": "none"}, "notes_on_the_results": {"notes": ["Within 1.5 eV of the Fermi level the density of states, per eV and atom and averaged over about 0.1 eV, is highest (0.66) at −0.25 eV. Within 1.5 eV of the Fermi level it is lowest (0.18) at +1.40 eV."]}, "run_times": {"this_property": ["Our DFT code, r²SCAN single point with density of states (10 atoms, 256 k-points, 1,575-point k-mesh for the density of states): 35 s on 16 vCPUs (AMD EPYC)."]}}